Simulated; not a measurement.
{"property": "core-level binding energies and their shifts (XPS)", "molecule": "Ge(OMe)4", "molecule_name": "tetramethoxygermane", "structure_from": "One conformer of a single free molecule, which r²SCAN+rVV10 in our DFT code relaxed from the learned potential OrbMol's. Some such vapours are largely dimers, and some of these compounds may never have been made.", "series": ["Core levels of compounds of Ge, as free molecules, changing the ligands", "Core levels of the compounds M(OMe)4, as free molecules, changing the central atom M"], "definition": "A binding energy is the energy that takes one electron out of that atom's core shell, with the other electrons relaxed and the nuclei held, as in the main line of an X-ray photoelectron spectrum (XPS). It counts from the vacuum level. A shift is this line less the other, so that a positive one is a higher binding energy. Its initial-state part is the change in the depth of the shell's Kohn–Sham level without a hole, and its final-state part is the rest, which is negative where the hole is better screened. Satellites, multiplets and vibrations are left out.", "method": "Plane-wave PAW DFT in VASP 6.6.1, in r²SCAN, HSE06, RPBE and PBEsol, all on that one structure, with a cutoff of 450 eV, real-space projectors, Gaussian smearing of 0.05 eV and a cube 17 Å wide, with the Coulomb kernel cut off. The PAW files are Ge_d, C, O and H. Each energy is the difference of two self-consistent total energies, with and without the hole (ΔSCF). The hole is spherical and has no spin, and the rest of the core is frozen. The runs have no spin. The electron leaves the molecule. With a hole the bands' fillings are held, with few or no empty bands, so VASP's warnings of too few bands and of their order are expected. The energy is minimised until a step gains under 3 meV, or for at most 40 steps (twice, if those still gain over 30), in PBEsol from the ground state's orbitals, and then in each other functional from the last one's. That aims at the state which grows out of the ground state, though where the hole pulls an empty level down, electrons can drift into it. Ge's 3d shell is in the valence, so a hole in its 3p shell stands in for one in 3d. Charges are Bader's, from critic2, and count the hole's own. They're only a rough guide to a shift, since a hole makes its atom's basin swell, and the border between two atoms of one element moves easily.", "scale": "The calculation gives only differences, so each functional is made to match one measured line of each element, which no shift depends on: Ge 3d5/2 at 36.85 eV in GeH4 gas (our estimate from the unresolved doublet's 36.9 eV in Perry and Jolly, 1973, on a later calibration); C 1s at 290.84 eV in CH4 gas (as given by Wang and Chong, 2025); O 1s at 539.9 eV in H2O gas (as given by Ozaki et al., 2016).", "known_errors": "Our lab check was on free molecules. r²SCAN missed 90 measured shifts between two gases or two atoms of one by 0.14 eV on average, or 7% of their mean size (HSE06 by 0.16 eV, RPBE by 0.21 eV and PBEsol by 0.17 eV), and by 0.8 at most, and had the right sign in 86 of the 86 of 0.2 eV or more. That met our own marks. On the molecules by which we chose the PAW files, r²SCAN's shifts differed on average from those of all-electron PySCF, whose whole core relaxes, by 0.04 eV for Ge (1%; 5 molecules; 0.10 eV in the final-state part alone), 0.05 eV for C (1%; 10 molecules; 0.03 eV in the final-state part alone) and 0.03 eV for O (2%; 8 molecules; 0.05 eV in the final-state part alone). A line also depends on its structure: bonds 0.02 Å shorter moved one molecule's Hf 4f by 0.22 eV.", "lines": [{"line": "Ge 3d5/2", "atom": "Ge1", "which_is": "Ge bonded to 4 O", "atoms_like_it_with_itself": 1, "bond_lengths_ang": {"O": [1.75, 1.75, 1.75, 1.75]}, "binding_energy_eV": {"r²SCAN": 37.37, "HSE06": 37.51, "RPBE": 37.27, "PBEsol": 37.31}, "shifts": [{"from": "free GeH4's Ge bonded to 4 H", "eV": {"r²SCAN": 0.52, "HSE06": 0.66, "RPBE": 0.42, "PBEsol": 0.46}, "initial-state_part_in_r²SCAN_eV": 0.9, "final-state_part_in_r²SCAN_eV": -0.38}], "in_r²SCAN": {"bader_charge_without_and_with_the_hole_e": [2.44, 2.71]}}, {"line": "C 1s", "atom": "C2", "which_is": "C bonded to 3 H and O", "atoms_like_it_with_itself": 4, "bond_lengths_ang": {"H": [1.09, 1.09, 1.09], "O": [1.43]}, "binding_energy_eV": {"r²SCAN": 292.17, "HSE06": 292.2, "RPBE": 292.05, "PBEsol": 292.12}, "shifts": [{"from": "free CH4's C bonded to 4 H", "eV": {"r²SCAN": 1.33, "HSE06": 1.36, "RPBE": 1.21, "PBEsol": 1.28}, "initial-state_part_in_r²SCAN_eV": 1.8, "final-state_part_in_r²SCAN_eV": -0.47}], "in_r²SCAN": {"bader_charge_without_and_with_the_hole_e": [0.51, -0.56]}}, {"line": "O 1s", "atom": "O3", "which_is": "O bonded to C and Ge", "atoms_like_it_with_itself": 4, "bond_lengths_ang": {"C": [1.43], "Ge": [1.75]}, "binding_energy_eV": {"r²SCAN": 537.83, "HSE06": 537.85, "RPBE": 537.72, "PBEsol": 537.94}, "shifts": [{"from": "free H2O's O bonded to 2 H", "eV": {"r²SCAN": -2.07, "HSE06": -2.05, "RPBE": -2.18, "PBEsol": -1.96}, "initial-state_part_in_r²SCAN_eV": 0.01, "final-state_part_in_r²SCAN_eV": -2.08}], "in_r²SCAN": {"bader_charge_without_and_with_the_hole_e": [-1.18, -0.68]}}], "agreement_of_the_functionals": {"shifts_whose_sign_they_agree_on": 3, "shifts_whose_sign_they_disagree_on": 0, "their_mean_span": "0.20 eV, or 16% of the shifts' mean size"}, "structure": {"about": "In Å. The atoms with lines are numbered.", "atoms": ["Ge1 0.00 0.00 0.00", "C2 2.20 -1.60 -0.17", "O3 1.15 -0.97 -0.90", "C -1.39 -0.34 2.32", "O -0.55 -0.97 1.35", "H -1.64 -1.10 3.06", "H -0.87 0.48 2.82", "H -2.31 0.04 1.87", "C -1.87 -0.56 -1.90", "O -1.27 0.47 -1.12", "H -1.14 -1.04 -2.56", "H -2.34 -1.33 -1.27", "H -2.65 -0.09 -2.51", "H 2.82 -0.86 0.35", "H 2.82 -2.13 -0.89", "H 1.81 -2.31 0.56", "C 1.06 2.50 -0.25", "O 0.67 1.48 0.66", "H 1.82 2.15 -0.95", "H 0.20 2.87 -0.82", "H 1.47 3.32 0.34"]}, "run_times": ["the ground state of a molecule in VASP, in PBEsol and then RPBE and then r²SCAN and then HSE06 (21 atoms): 411 s on 16 vCPUs (AMD EPYC).", "a core hole of a molecule in VASP, in PBEsol and then RPBE and then r²SCAN and then HSE06, 3 runs (21 atoms): 202 to 277 s each on 16 vCPUs (AMD EPYC, Intel Xeon)."]}